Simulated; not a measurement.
{"material": "amorphous Lu₀.₇Hf₀.₃O₁.₆₅ on Si", "family": "amorphous insulators on silicon, germanium and other cubic channels", "design": {"channel": "Si", "host": "Lu", "guest": "Hf", "share": 0.3, "nitrogen": 0}, "what": "one cell of amorphous Lu₀.₇Hf₀.₃O₁.₆₅", "formula": "Hf11Lu26O61", "method": "Quenched from the melt with the learned potential PET-MAD, which also gave the vibrations, and relaxed with its cell in r²SCAN (our DFT code). The gap with vibrations is from one snapshot, so its difference from the gap at rest is noisy. A gap is at Γ. It passes over one filled level for every 20 anions, and up to as many empty ones that are spread over fewer than ten atoms. The optical permittivity is from r²SCAN in VASP.", "check_against_measurements": {"summary": "This method failed its check, against internal photoemission from one group on 12 channels and photoemission from seven groups on silicon. Between channels, a change in the insulator's conduction edge over the channel's valence edge was 0.68 eV off (root mean square), where 0.5 was allowed and predicting no change gives 0.70. A change of insulator was 0.69 eV off for electrons, against 0.64, and 0.87 for holes, against 0.92. Without silica, both were about twice as far off as predicting no change. Against internal photoemission, the conduction edges of insulators other than silica lay 0.5 eV too low on silicon, on average, and 0.5 eV too high on germanium. Barriers for holes were 0.7 eV too high on average, and Al₂O₃'s and HfO₂'s on silicon 0.9 to 2.3 eV too high. Nine of the alloy channels weren't compared, SiGe among them. The channel's gap, which the barrier for electrons subtracts, is unchecked, as are the density, the permittivity and the bonds.", "properties": {}}, "caveats": ["By our own rule, a cell is partly crystallised if its cations' strongest Bragg peak is over half a perfect crystal's. Glassy ones have 0.15 to 0.4 of it, and some lie between.", "The hybrid's gaps of these glasses can miss those of real films by about 2 eV either way. Silica's is 9.9 eV against a measured 8.9 (Afanas'ev and Stesmans, 2000)."], "quench_ps": 13.8, "partly_crystallised": false, "density_g_cm3": 9.141, "optical_permittivity_zz": 3.8, "gap_ev": {"r2scan": 4.114, "hse06": 5.246, "dielectric_dependent_pbe0": 6.107, "dielectric_dependent_pbe0_with_vibrations": 5.807}, "cations": {"Hf": {"anions_around": 6.091, "median_bond_angstrom": 2.081}, "Lu": {"anions_around": 6.077, "median_bond_angstrom": 2.239}}, "largest_force_left_ev_angstrom": 0.035, "structure_from_learned_potential": {"lattice_angstrom": [[11.071, 0.0, 0.0], [0.0, 11.071, 0.0], [0.0, 0.0, 11.071]], "sites_fractional": [["O", 0.306, 0.7572, 0.9571], ["Lu", 0.5738, 0.1001, 0.9781], ["O", 0.5056, 0.2647, 0.9053], ["O", 0.7668, 0.772, 0.8762], ["Lu", 0.342, 0.5284, 0.3793], ["Lu", 0.8296, 0.2556, 0.4324], ["O", 0.4933, 0.4101, 0.4556], ["Lu", 0.2407, 0.887, 0.3903], ["O", 0.7357, 0.5245, 0.0131], ["O", 0.1373, 0.1553, 0.6173], ["Hf", 0.9127, 0.2299, 0.9235], ["O", 0.6682, 0.2148, 0.5719], ["O", 0.9317, 0.4956, 0.2716], ["O", 0.4099, 0.9134, 0.5274], ["O", 0.4507, 0.186, 0.1297], ["Hf", 0.0451, 0.0106, 0.6646], ["Hf", 0.3187, 0.1161, 0.2348], ["Lu", 0.383, 0.3619, 0.043], ["O", 0.259, 0.7026, 0.47], ["Lu", 0.7923, 0.4048, 0.1676], ["O", 0.1419, 0.8052, 0.2397], ["O", 0.4073, 0.4837, 0.211], ["Lu", 0.5574, 0.5677, 0.1305], ["Hf", 0.0921, 0.4548, 0.9343], ["O", 0.1887, 0.0648, 0.3566], ["O", 0.2568, 0.7972, 0.6896], ["O", 0.6934, 0.8835, 0.3569], ["O", 0.2335, 0.0174, 0.1039], ["O", 0.7299, 0.9437, 0.5943], ["Lu", 0.0915, 0.7305, 0.585], ["Lu", 0.5023, 0.3093, 0.6284], ["O", 0.5349, 0.7518, 0.0693], ["Hf", 0.0295, 0.6584, 0.2318], ["O", 0.88, 0.7389, 0.1633], ["O", 0.2516, 0.2818, 0.2743], ["O", 0.9179, 0.0758, 0.7889], ["O", 0.4077, 0.9429, 0.271], ["O", 0.4273, 0.1597, 0.3919], ["O", 0.4013, 0.5903, 0.701], ["Lu", 0.7004, 0.8001, 0.1912], ["Lu", 0.3804, 0.9652, 0.7419], ["Hf", 0.4047, 0.7368, 0.5806], ["Hf", 0.6389, 0.3808, 0.9199], ["O", 0.0514, 0.5912, 0.0632], ["O", 0.9985, 0.8342, 0.7229], ["O", 0.1098, 0.5323, 0.5915], ["Lu", 0.0785, 0.3565, 0.2167], ["O", 0.684, 0.0315, 0.8272], ["Lu", 0.6539, 0.5463, 0.4421], ["Lu", 0.1461, 0.7964, 0.8586], ["O", 0.5959, 0.3761, 0.1207], ["O", 0.488, 0.6507, 0.4473], ["O", 0.9276, 0.5216, 0.8414], ["O", 0.1538, 0.5992, 0.8264], ["O", 0.2723, 0.3913, 0.8494], ["O", 0.7074, 0.3806, 0.3443], ["O", 0.7107, 0.9736, 0.079], ["Lu", 0.0571, 0.9508, 0.1366], ["Hf", 0.2517, 0.4988, 0.7072], ["O", 0.296, 0.3514, 0.6049], ["O", 0.1497, 0.5248, 0.3187], ["O", 0.6761, 0.1373, 0.3109], ["Hf", 0.004, 0.4932, 0.4494], ["O", 0.4905, 0.5078, 0.9532], ["O", 0.1883, 0.0073, 0.7922], ["Lu", 0.2145, 0.2291, 0.4625], ["O", 0.8983, 0.092, 0.5458], ["Hf", 0.7601, 0.105, 0.6803], ["Lu", 0.5434, 0.0007, 0.4074], ["O", 0.4399, 0.9769, 0.9275], ["O", 0.061, 0.2911, 0.8402], ["O", 0.8538, 0.4266, 0.53], ["O", 0.9126, 0.9897, 0.2684], ["O", 0.1946, 0.3807, 0.0646], ["Lu", 0.4571, 0.6801, 0.8787], ["O", 0.615, 0.4317, 0.7431], ["Lu", 0.8027, 0.4745, 0.7059], ["O", 0.8948, 0.2477, 0.2451], ["Lu", 0.2346, 0.2118, 0.7686], ["O", 0.0454, 0.3175, 0.4199], ["O", 0.7298, 0.6316, 0.6084], ["O", 0.07, 0.9085, 0.5075], ["O", 0.9558, 0.3629, 0.0425], ["O", 0.7849, 0.2874, 0.8048], ["Lu", 0.8686, 0.9183, 0.4407], ["Lu", 0.8423, 0.9427, 0.9229], ["Lu", 0.6992, 0.7908, 0.7015], ["Lu", 0.8804, 0.651, 0.9747], ["O", 0.0047, 0.8456, 0.9821], ["Hf", 0.802, 0.1042, 0.1798], ["O", 0.6755, 0.6207, 0.2673], ["O", 0.977, 0.6833, 0.4267], ["O", 0.5118, 0.801, 0.7296], ["O", 0.4067, 0.1477, 0.6975], ["Lu", 0.38, 0.8799, 0.078], ["O", 0.7441, 0.2279, 0.0309], ["Lu", 0.5409, 0.2943, 0.2964], ["O", 0.9383, 0.0837, 0.0382]]}, "structure_after_r2scan": {"lattice_angstrom": [[11.034, 0.302, -0.239], [0.302, 11.185, -0.198], [-0.239, -0.198, 11.04]], "sites_fractional": [["O", 0.3121, 0.7642, 0.9546], ["Lu", 0.579, 0.099, 0.9741], ["O", 0.4982, 0.2625, 0.9067], ["O", 0.7806, 0.7701, 0.8707], ["Lu", 0.3344, 0.5219, 0.3743], ["Lu", 0.8422, 0.2541, 0.4354], ["O", 0.4924, 0.4062, 0.4492], ["Lu", 0.2525, 0.8887, 0.3875], ["O", 0.7239, 0.5181, 0.0082], ["O", 0.1217, 0.1695, 0.6187], ["Hf", 0.9134, 0.2274, 0.9278], ["O", 0.6729, 0.2214, 0.5708], ["O", 0.9242, 0.5051, 0.271], ["O", 0.4143, 0.9023, 0.5294], ["O", 0.4549, 0.1845, 0.1359], ["Hf", 0.0497, 0.0182, 0.6643], ["Hf", 0.3302, 0.1203, 0.2447], ["Lu", 0.3805, 0.3628, 0.0463], ["O", 0.2595, 0.7057, 0.4639], ["Lu", 0.7866, 0.4064, 0.17], ["O", 0.1407, 0.804, 0.2422], ["O", 0.3818, 0.5073, 0.1986], ["Lu", 0.5399, 0.572, 0.1361], ["Hf", 0.0899, 0.4463, 0.9346], ["O", 0.1967, 0.069, 0.3544], ["O", 0.2604, 0.7953, 0.6917], ["O", 0.7002, 0.8815, 0.3506], ["O", 0.2417, 0.0247, 0.1083], ["O", 0.7087, 0.9504, 0.5832], ["Lu", 0.0991, 0.7414, 0.5746], ["Lu", 0.4964, 0.3029, 0.616], ["O", 0.5408, 0.7507, 0.0619], ["Hf", 0.03, 0.6631, 0.2303], ["O", 0.8746, 0.7347, 0.1531], ["O", 0.2593, 0.2898, 0.2919], ["O", 0.9184, 0.0734, 0.7913], ["O", 0.4168, 0.942, 0.2739], ["O", 0.4454, 0.1559, 0.4008], ["O", 0.3945, 0.5862, 0.6996], ["Lu", 0.6983, 0.7985, 0.1835], ["Lu", 0.3826, 0.9623, 0.7383], ["Hf", 0.4063, 0.7272, 0.5819], ["Hf", 0.6277, 0.377, 0.9181], ["O", 0.0491, 0.5831, 0.0659], ["O", 0.0007, 0.8441, 0.7141], ["O", 0.1112, 0.5449, 0.5858], ["Lu", 0.0769, 0.361, 0.2177], ["O", 0.687, 0.0271, 0.8214], ["Lu", 0.6524, 0.544, 0.439], ["Lu", 0.1449, 0.7878, 0.8573], ["O", 0.5849, 0.3814, 0.1304], ["O", 0.4828, 0.6423, 0.4428], ["O", 0.923, 0.507, 0.8388], ["O", 0.145, 0.5971, 0.8328], ["O", 0.2625, 0.392, 0.8525], ["O", 0.7133, 0.3778, 0.3467], ["O", 0.7176, 0.9748, 0.0762], ["Lu", 0.0713, 0.9588, 0.1417], ["Hf", 0.2469, 0.5015, 0.711], ["O", 0.2928, 0.3506, 0.6088], ["O", 0.1391, 0.5283, 0.323], ["O", 0.6958, 0.1362, 0.3177], ["Hf", 0.9914, 0.5045, 0.4489], ["O", 0.4795, 0.5065, 0.9528], ["O", 0.1969, 0.0183, 0.7857], ["Lu", 0.2067, 0.2312, 0.4692], ["O", 0.8934, 0.0836, 0.5482], ["Hf", 0.7587, 0.1046, 0.6794], ["Lu", 0.5547, 0.9907, 0.4276], ["O", 0.4456, 0.9799, 0.9254], ["O", 0.0608, 0.2781, 0.8501], ["O", 0.8535, 0.4331, 0.5331], ["O", 0.9217, 0.9873, 0.2691], ["O", 0.1917, 0.364, 0.0678], ["Lu", 0.4626, 0.6779, 0.8769], ["O", 0.6011, 0.4246, 0.7424], ["Lu", 0.7883, 0.4643, 0.7075], ["O", 0.9007, 0.2483, 0.2454], ["Lu", 0.2371, 0.2133, 0.7678], ["O", 0.042, 0.3291, 0.4222], ["O", 0.7148, 0.6282, 0.6148], ["O", 0.0861, 0.9187, 0.5056], ["O", 0.9504, 0.365, 0.0453], ["O", 0.7803, 0.283, 0.8061], ["Lu", 0.8763, 0.9124, 0.4322], ["Lu", 0.8529, 0.9399, 0.922], ["Lu", 0.7011, 0.7978, 0.6982], ["Lu", 0.8674, 0.6336, 0.9756], ["O", 0.0206, 0.8517, 0.9877], ["Hf", 0.8092, 0.1049, 0.1803], ["O", 0.6737, 0.6197, 0.266], ["O", 0.9648, 0.7027, 0.4242], ["O", 0.5163, 0.7932, 0.7325], ["O", 0.4066, 0.1404, 0.6869], ["Lu", 0.388, 0.8903, 0.0721], ["O", 0.7407, 0.2299, 0.0322], ["Lu", 0.5545, 0.2816, 0.3012], ["O", 0.9419, 0.0842, 0.0412]]}, "run_times": ["r²SCAN and HSE06 on the channel's crystal in our DFT code (8 atoms): 26 s on 16 vCPUs (Intel Xeon).", "melt, quench and vibrations of the glass with PET-MAD, 6 runs (98 atoms): 1,496 to 2,487 s each on 4 vCPUs (AMD EPYC, Intel Xeon).", "r²SCAN relaxation of the glass in our DFT code, 6 runs (98 atoms): 164 to 827 s each on 16 vCPUs (AMD EPYC, Intel Xeon).", "levels of the glass in our DFT code, once with HSE06 and twice with dielectric-dependent PBE0, 6 runs (98 atoms): 479 to 1,295 s each on 16 vCPUs (AMD EPYC, Intel Xeon).", "melt and quench of the insulator on the channel with PET-MAD, 10 runs (210 atoms): 460 to 1,315 s each on 16 vCPUs (AMD EPYC, Intel Xeon).", "r²SCAN relaxation of the stack in our DFT code, 10 runs (210 atoms): 131 to 316 s each on 16 vCPUs (AMD EPYC, Intel Xeon)."]}